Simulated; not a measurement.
{"formula": "MnGa2AlSe6", "space_group": "C2/c", "property": "Bader charges", "method": {"name": "r²SCAN, with Bader's analysis of the density", "program": "our DFT code", "known_error": "In our tests on over 100 crystals, our DFT code's and VASP's mean charges of an element differed by 0.01 e in the median, and by about 0.3 e at most, in perchlorates, where our DFT code's match a calculation with all the electrons."}, "notes": ["Sites are numbered by element in the order of the structure's list, and are given only where an element's atoms differ by 0.05 e or more.", "A Bader charge is not an oxidation state: in a salt it's usually smaller, and in an alloy it also counts how the atoms share the space.", "Our own script averages the atoms' charges, and gives any maximum of the density on a bond between two like atoms of a non-metal or metalloid to those atoms.", "Electrons between the atoms, as in an electride, count as an atom's unless the density has a maximum there.", "The remaining notes are on the crystal's structure and ground state.", "Without a U, r²SCAN can turn an insulating sulfide or selenide with moments into a metal, as r²SCAN did GaV₄S₈ in our tests, though most such metals had no gap in HSE06 either.", "r²SCAN can give a metal moments that are too large, or that the real one lacks, and can choose the wrong order."], "structure": {"cell": {"a": 12.264, "b": 11.393, "c": 6.571, "beta": 100.34}, "sites": [["Mn", "4e", 0, 0.0947, 0.25], ["Ga", "8f", 0.1826, 0.4078, 0.2943], ["Al", "4e", 0, 0.7413, 0.25], ["Se", "8f", 0.112, 0.0876, 0.624], ["Se", "8f", 0.1262, 0.235, 0.0962], ["Se", "8f", 0.1275, 0.4097, 0.6256]], "relaxed_in": "r²SCAN", "starting_structure": "a calculated one from the Alexandria database"}, "values": {"mean_charges_e": {"Mn": 1.2, "Ga": 1.1, "Al": 2.23, "Se": -0.94}, "charges_of_unlike_sites_e": {"Se1": -0.97, "Se2": -0.91, "Se3": -0.94}, "mean_basin_volumes_Å3": {"Mn": 11.7, "Ga": 14.6, "Al": 5.7, "Se": 29.9}}, "ground_state": {"method": "r²SCAN", "program": "our DFT code", "energy_above_hull_meV_per_atom": 93, "magnetic_order": "ferromagnetic"}, "run_times": {"this_property": ["Our DFT code, r²SCAN single point with Bader charges (20 atoms, 224 k-points, spin-polarised): 2.0 min on 16 vCPUs (AMD EPYC)."]}}